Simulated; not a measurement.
{"reaction": "Cd(NEtMe)2 → Cd(NHMe)(NEtMe) + C2H4", "what": "Loss of an alkene from NEtMe in bis(ethylmethylamido)cadmium, in the gas", "ligands": {"NEtMe": "ethylmethylamido", "NHMe": "methylamido"}, "about": "Each species is calculated as one uncharged molecule in vacuum, in its lowest form found, whatever its form in a real solid, liquid or vapour. Molecules are chosen to fill series, and some have never been made.", "series": ["Loss of an alkene from NEtMe in M(NEtMe)2, in the gas", "Loss of an alkene from X in CdX2, in the gas"], "method": {"program": "The DFT code, in Gaussian basis sets, with all electrons and scalar relativity (X2C).", "structures": "Shapes, conformers and spins were searched with the learned potential OrbMol-v2. The lowest few of each spin were then relaxed in PBE0-D3(BJ), which also gave the harmonic vibrations. That used x2c-TZVPPall on C and H, and the energies' basis on other atoms.", "energies": "Single points on those structures, each with a search for lower electronic states, in x2c-TZVPPall (quadruple zeta from K on) with added diffuse functions, and with no counterpoise correction. Open shells are unrestricted, and so is a singlet where that lowers it. Each species has the spin that is lowest in ωB97M-V, which is the main method. ωB97M(2) is a double hybrid.", "CCSD(T)": "On restricted Hartree–Fock orbitals, in x2c-TZVPPall, plus MP2's change on going to x2c-QZVPPall with added diffuse functions. Hf to Hg instead have cc-pwCVTZ-PP and cc-pwCVQZ-PP, with core potentials. The valence is correlated, with any shells just under it, and the rest is frozen. It isn't extrapolated to a complete basis.", "thermal_terms": "An ideal gas at 1 bar, of rigid rotors with PBE0-D3(BJ)'s unscaled harmonic vibrations. The entropy of modes under about 100 cm⁻¹ is damped by Grimme's formula. Only one conformer counts, so entropies and free energies of floppy molecules are rough. All the methods share these terms, and the spin–orbit shift.", "charges_and_bond_orders": "Intrinsic charges and spin populations come from the DFT code's own form of intrinsic atomic orbitals, and bond orders are Wiberg–Mayer indices in similar orbitals.", "spin_orbit_coupling": "Its shift is that of self-consistent two-component PBE0, in a triple-zeta basis with spin–orbit core potentials on heavy atoms. A light degenerate radical has its first-order lowering instead, and a free F, Cl or Br atom has its hydride's shift plus that lowering (an atom's from the DFT code's built-in PBE atom)."}, "check_against_measurements": "This kind of step is unchecked, as the check had no such case. On 16 measured enthalpies of reductive elimination (of H2, CH4, SiH4 or a halogen, mostly from groups 13 and 14), ωB97M-V is off by a mean of 11 kJ/mol (3.7%), and passes the marks that were set beforehand.", "check_of_the_search": "Of 139 random reactions that were searched again, with 2.5 times the effort and other random starts, 0 of 263 species and 2 of 32 saddles came out over 4 kJ/mol lower. The largest fall in a barrier was 41 kJ/mol (13%). The reaction enthalpies moved by a mean of 0.1 kJ/mol (0.04%). That leaves out 1 whose repeat hadn't ended.", "products_less_reactants": {"enthalpy_at_298_K_kJ_per_mol": {"ωB97M-V": 82.7, "PBE0-D3(BJ)": 96.4, "r²SCAN-D4": 89.6, "ωB97M(2)": 85.7, "CCSD(T)": 80.5}, "agreement": "The 5 values agree on its sign. They span 16 kJ/mol, or 19% of ωB97M-V's.", "its_parts_kJ_per_mol": {"ωB97M-V electronic energy": 91.8, "spin–orbit shift": 0.0, "PBE0-D3(BJ) zero-point energy": -12.3, "heating to 298 K": 3.3}, "PBE0-D3(BJ)_entropy_at_298_K_J_per_mol_K": 166, "ωB97M-V_Gibbs_energy_at_1_bar_kJ_per_mol": {"298 K": 33, "500 K": -2, "700 K": -36}, "D3(BJ)_dispersion's_part_of_PBE0's_value_kJ_per_mol": 11.7}, "barrier": {"path": "One step, in the reactant's spin, in which a hydrogen moves from the alkyl group's second carbon to the ligand's donor atom, whose bond to that group breaks. No other mechanism was searched, and one may be faster.", "search": "It's the lowest found in 120 tries with the learned potential OrbMol-v2, refined in PBE0-D3(BJ). Only the potential's own saddle, which lies close by, was followed downhill to both sides.", "check_against_measurements": "This kind of step is unchecked, as the check had no such case. A check on 9 measured activation energies (of β-hydride elimination from alkyls of B, Al and Ga, and of the decay of SiH4, Si2H6 and GeH4) missed its marks, as only 5 gave a saddle in PBE0. With ωB97M-V added for such saddles, 9 of the same cases give one, and ωB97M-V is off by a mean of 10 kJ/mol (6.3%), and most on Si2H6, whose saddle lies under its products. Its changes between like molecules are 83% off, and too few are clear for a verdict.", "from_the_separate_reactants_to_the_saddle_without_tunnelling": {"enthalpy_at_298_K_kJ_per_mol": {"ωB97M-V": 253.1, "PBE0-D3(BJ)": 239.4, "r²SCAN-D4": 231.1, "ωB97M(2)": 252.5, "CCSD(T)": 247.7}, "agreement": "The 5 values agree on its sign. They span 22 kJ/mol, or 9% of ωB97M-V's.", "its_parts_kJ_per_mol": {"ωB97M-V electronic energy": 268.2, "spin–orbit shift": 0.1, "PBE0-D3(BJ) zero-point energy": -14.4, "heating to 298 K": -0.7}, "PBE0-D3(BJ)_entropy_at_298_K_J_per_mol_K": 0, "ωB97M-V_Gibbs_energy_at_1_bar_kJ_per_mol": {"298 K": 253, "500 K": 253, "700 K": 253}, "D3(BJ)_dispersion's_part_of_PBE0's_value_kJ_per_mol": -0.9}, "saddle_in_PBE0-D3(BJ)": {"imaginary_wavenumber_cm⁻¹": 1285, "breaking": [{"bond": "C–H", "length_Å": 1.642, "order": 0.33}, {"bond": "N–C", "length_Å": 1.542, "order": 0.89}], "forming": [{"bond": "N–H", "length_Å": 1.175, "order": 0.53}], "moving_hydrogen's_intrinsic_charge_e": 0.26, "centre's_intrinsic_charge_e": 1.21, "atoms_Å": "Cd 0.000 0.000 0.000; C -0.073 4.028 0.678; C 0.848 2.864 0.777; N -0.179 1.759 1.101; C -0.304 1.594 2.559; H -0.922 2.633 0.845; H -0.153 4.479 -0.309; H 0.008 4.777 1.461; H 1.596 2.888 1.573; H 1.353 2.591 -0.155; H 0.606 1.189 3.002; H -0.502 2.579 2.997; H -1.138 0.935 2.799; C -0.154 -0.049 -3.109; C -0.158 -1.477 -2.606; N 0.230 -1.575 -1.225; C 0.225 -2.929 -0.739; H 0.828 0.410 -2.968; H -0.397 -0.002 -4.172; H -0.902 0.560 -2.587; H -1.155 -1.918 -2.782; H 0.541 -2.069 -3.218; H 0.553 -2.976 0.302; H -0.765 -3.411 -0.796; H 0.916 -3.555 -1.322"}}, "rates": {"method": "Transition-state theory for this one path, with no tunnelling or recrossing. It's capped where the step or its reverse would outrun the collisions of hard spheres 5 Å across. It's the forward rate alone, in the high-pressure limit, so a small molecule at a reactor's pressure can be far slower, and a surface far faster. The rates aren't checked against measurements, and an error of 10 kJ/mol changes one 8-fold at 300 °C. The methods share their entropies, whose error can be tenfold too, and isn't in the spread.", "200 °C": {"log10_of_the_rate_per_s": {"ωB97M-V": -14.9, "PBE0-D3(BJ)": -13.4, "r²SCAN-D4": -12.5, "ωB97M(2)": -14.9, "CCSD(T)": -14.3}, "spread_across_methods_in_powers_of_ten": 2.4, "in_ωB97M-V": {"set_by": "the saddle", "ΔH_kJ_per_mol": 253, "log10_of_the_prefactor_of_exp(−ΔH/RT)_per_s": 13.0}}, "300 °C": {"log10_of_the_rate_per_s": {"ωB97M-V": -10.0, "PBE0-D3(BJ)": -8.7, "r²SCAN-D4": -8.0, "ωB97M(2)": -9.9, "CCSD(T)": -9.5}, "spread_across_methods_in_powers_of_ten": 2.0, "in_ωB97M-V": {"set_by": "the saddle", "ΔH_kJ_per_mol": 253, "log10_of_the_prefactor_of_exp(−ΔH/RT)_per_s": 13.1}}, "400 °C": {"log10_of_the_rate_per_s": {"ωB97M-V": -6.5, "PBE0-D3(BJ)": -5.4, "r²SCAN-D4": -4.7, "ωB97M(2)": -6.4, "CCSD(T)": -6.0}, "spread_across_methods_in_powers_of_ten": 1.7, "in_ωB97M-V": {"set_by": "the saddle", "ΔH_kJ_per_mol": 254, "log10_of_the_prefactor_of_exp(−ΔH/RT)_per_s": 13.2}}}, "species": [{"species": "Cd(NEtMe)2", "name": "bis(ethylmethylamido)cadmium", "formula": "C6H16CdN2", "spin": "singlet", "starts_relaxed": {"by the learned potential": 40, "by DFT, until clearly higher": 3}, "in_PBE0-D3(BJ)": {"bonds_to_the_centre": [{"ligand": "NEtMe", "count": 2, "distances_Å": {"Cd–N": 1.999}, "bond_order": 0.52, "relaxed_force_constant_N_per_m": 238, "ligand's_intrinsic_charge_e": -0.64}], "angles_degrees": {"N–Cd–N": [174]}, "centre's_charge_e": {"intrinsic": 1.28, "Bader": 1.0}, "dipole_moment_D": 0.43, "highest_filled_level_eV": -5.48, "orbital_gap_eV": 4.96, "zero_point_energy_kJ_per_mol": 572.8, "entropy_at_298_K_J_per_mol_K": 492, "strongest_harmonic_infrared_bands_[cm⁻¹,km/mol]": [[2915, 251], [2935, 298], [2950, 227], [2978, 133], [3091, 125]], "atoms_Å": "Cd 0.000 0.000 0.000; C 2.002 2.290 0.794; C 0.730 2.445 1.598; N -0.123 1.291 1.521; C -1.325 1.445 2.294; H 1.786 2.189 -0.276; H 2.561 1.407 1.117; H 2.651 3.160 0.910; H 0.205 3.359 1.266; H 0.998 2.627 2.652; H -1.092 1.623 3.355; H -1.951 2.291 1.962; H -1.943 0.546 2.249; C -0.777 0.163 -3.061; C -0.370 -1.252 -2.716; N 0.299 -1.348 -1.447; C 0.700 -2.696 -1.143; H 0.090 0.829 -3.054; H -1.232 0.213 -4.052; H -1.514 0.550 -2.348; H -1.262 -1.903 -2.758; H 0.304 -1.627 -3.504; H 1.239 -2.744 -0.194; H -0.146 -3.401 -1.079; H 1.378 -3.086 -1.918"}}, {"species": "Cd(NHMe)(NEtMe)", "name": "(ethylmethylamido)(methylamido)cadmium", "formula": "C4H12CdN2", "spin": "singlet", "starts_relaxed": {"by the learned potential": 32, "by DFT, until clearly higher": 3}, "in_PBE0-D3(BJ)": {"bonds_to_the_centre": [{"ligand": "NHMe", "count": 1, "distances_Å": {"Cd–N": 1.999}, "bond_order": 0.56, "relaxed_force_constant_N_per_m": 247, "ligand's_intrinsic_charge_e": -0.62}, {"ligand": "NEtMe", "count": 1, "distances_Å": {"Cd–N": 1.998}, "bond_order": 0.52, "relaxed_force_constant_N_per_m": 244, "ligand's_intrinsic_charge_e": -0.65}], "angles_degrees": {"N–Cd–N": [175]}, "centre's_charge_e": {"intrinsic": 1.27, "Bader": 0.99}, "dipole_moment_D": 0.64, "highest_filled_level_eV": -5.53, "orbital_gap_eV": 4.87, "zero_point_energy_kJ_per_mol": 426.3, "entropy_at_298_K_J_per_mol_K": 439, "strongest_harmonic_infrared_bands_[cm⁻¹,km/mol]": [[1115, 96], [2917, 119], [2936, 146], [2950, 120], [2974, 198]], "atoms_Å": "Cd 0.000 0.000 0.000; C -0.143 0.169 3.024; N -0.428 -0.631 1.848; H -0.473 1.199 2.867; H 0.916 0.212 3.316; H -0.702 -0.206 3.890; H -0.198 -1.600 2.014; C -2.129 0.930 -2.122; C -0.765 0.893 -2.774; N 0.304 0.760 -1.823; C 1.598 0.740 -2.450; H -2.348 -0.010 -1.602; H -2.917 1.078 -2.862; H -2.192 1.746 -1.396; H -0.623 1.824 -3.350; H -0.746 0.079 -3.521; H 1.729 -0.101 -3.152; H 1.771 1.662 -3.026; H 2.397 0.673 -1.708"}}, {"species": "C2H4", "name": "ethylene", "formula": "C2H4", "smiles": "C=C", "spin": "singlet"}], "run_times": ["search over shapes, conformers and spins, with the learned potential OrbMol-v2, 3 runs (6 to 25 atoms): 14 to 124 s each on 4 vCPUs (AMD EPYC).", "PBE0-D3(BJ) relaxations and vibrations, in the DFT code, 2 runs (19 to 25 atoms): 335 to 644 s each on 8 vCPUs (AMD EPYC).", "single points in four functionals, with PBE0's charges and bond orders, in the DFT code, 3 runs (19 to 25 atoms): 128 to 381 s each on 8 vCPUs (AMD EPYC, Intel Xeon).", "PBE0-D3(BJ) relaxations and vibrations, in the DFT code (6 atoms): 10 s on 4 vCPUs (AMD EPYC).", "single points in four functionals, with PBE0's charges and bond orders, in the DFT code (6 atoms): 17 s on 4 vCPUs (AMD EPYC).", "PBE0 single points without and with spin–orbit coupling, in the DFT code, 3 runs (19 to 25 atoms): 16 to 93 s each on 8 vCPUs (AMD EPYC, Intel Xeon).", "CCSD(T) in a triple-zeta basis, and MP2 in a quadruple-zeta one, in the DFT code (25 atoms): 33 s on one H200.", "CCSD(T) in a triple-zeta basis, and MP2 in a quadruple-zeta one, in the DFT code (19 atoms): 452 s on 16 vCPUs (AMD EPYC).", "PBE0 single points without and with spin–orbit coupling, in the DFT code (6 atoms): 3 s on 4 vCPUs (AMD EPYC).", "CCSD(T) in a triple-zeta basis, and MP2 in a quadruple-zeta one, in the DFT code (6 atoms): 5 s on 4 vCPUs (AMD EPYC).", "search for the saddle point, with the learned potential OrbMol-v2, 2 runs (25 atoms): 607 to 920 s each on 4 vCPUs (AMD EPYC).", "PBE0-D3(BJ) saddle search and vibrations, in the DFT code (25 atoms): 444 s on 8 vCPUs (Intel Xeon).", "CCSD(T) in a triple-zeta basis, and MP2 in a quadruple-zeta one, in the DFT code (25 atoms): 32 s on one H100."]}